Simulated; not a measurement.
{"formula": "AlTaO4", "space_group": "C2/m", "property": "point defect", "of": {"defect": "Co on Ta's site"}, "method": {"name": "r²SCAN supercell at one k-point, searched from several starting structures in PBEsol, relaxed in VASP, given its energies by single points in our DFT code, corrected for its size, and set against HSE06's band edges", "program": "VASP 6.6.1 for the supercells' structures, with our DFT code for their energies, our DFT code for the band edges and the permittivity, and pydefect 0.10.1 for the correction", "known_error": "Twenty-nine levels of Ti to Cu, nearly all in tetrahedral semiconductors, were 0.2 eV from measured ones on average, but both in gaps of over 3.5 eV were 0.8 too high; formation energies were 0.5 eV off for Schottky and Frenkel pairs, nearly all in halides, and a like calculation of neutral oxygen vacancies was 0.8 eV off. All those tests but the oxygen vacancies' had VASP's energies for the supercells, and not our DFT code's. The cells weren't relaxed again in our DFT code, which would usually change the energies only slightly. A capture's relaxation and emission peak are more sensitive to that."}, "notes": ["Charges from +2 to −4 were calculated, in a supercell of 96 atoms whose images lie 9.9 Å apart. There, at one mean-value k-point, away from Γ, VASP relaxed 34 defect structures with PBEsol, and then, with r²SCAN, the best at each charge that the defect held. A relaxation stops, often at its first step in the second functional, once it is predicted to gain under 4 meV more in the first or 8 meV in the second, and that gain is counted. One that runs out of steps may have up to 50 meV left. The size correction (after Kumagai and Oba) uses a static permittivity of 9.0 to 13.3 by axis.", "Where Co has a partly filled d or f shell, its levels are less sure, since r²SCAN misplaces such a shell.", "The remaining notes are on the crystal's structure and ground state.", "A real form can lie above another if it is made at high pressure or temperature. DFT can also misrank two forms, as r²SCAN puts rutile above anatase, and hcp Co above bcc.", "In a wide-gap oxide of Ti, V, Nb, Ta, Mo or W, the gap in r²SCAN is typically 0 to 15% below the measured edge of absorption, by our tests."], "caution": "Some of these results are doubtful; see the notes after them.", "structure": {"cell": {"a": 12.131, "b": 3.779, "c": 6.457, "beta": 107.69}, "sites": [["Al", "4i", 0.2009, 0, 0.3208], ["Ta", "4i", 0.1057, 0, 0.7334], ["O", "4i", 0.0576, 0, 0.3646], ["O", "4i", 0.1413, 0, 0.026], ["O", "4i", 0.2623, 0, 0.642], ["O", "4i", 0.3585, 0, 0.2974]], "relaxed_in": "r²SCAN", "starting_structure": "a measured one from the Crystallography Open Database"}, "values": {"host_band_gap_eV": 5.74, "stable_charges": [2, 1, 0, -1, -2, -3], "transition_levels": [{"charges": "+2/+1", "above_valence_band_eV": 0.54, "below_conduction_band_eV": 5.2}, {"charges": "+1/0", "above_valence_band_eV": 1.24, "below_conduction_band_eV": 4.51}, {"charges": "0/-1", "above_valence_band_eV": 1.76, "below_conduction_band_eV": 3.98}, {"charges": "-1/-2", "above_valence_band_eV": 2.99, "below_conduction_band_eV": 2.76}, {"charges": "-2/-3", "above_valence_band_eV": 5.16, "below_conduction_band_eV": 0.58}], "formation_energy_with_fermi_level_at_valence_band_top_eV": {"+2": 1.59, "+1": 2.13, "0": 3.36, "-1": 5.13, "-2": 8.11, "-3": 13.28}, "formation_energy_with_fermi_level_in_mid_gap_eV": 2.25, "growth_for_these_energies": {"favours_the_defect": "most", "chemical_potentials_from_elements_at_0_K_eV": {"Co": -1.72, "Ta": -8.19}, "in_equilibrium_with": ["O₂ gas at 1000 K and 1 bar", "solid Al₂O₃ from the Materials Project", "solid Co₃O₄ from the Materials Project"]}, "unpaired_electrons": {"+2": 4, "+1": 3, "0": 2, "-1": 5, "-2": 4, "-3": 3}, "capture_of_a_carrier": {"charge_before": -2, "captures": "hole", "zero_phonon_line_eV": 2.99, "relaxation_energy_eV": 0.77, "mean_phonon_energy_meV": 76, "huang_rhys_factor": null, "classical_barrier_to_nonradiative_capture_eV": null, "emission_peak_if_radiative_eV": 2.22, "emission_width_at_300_K_eV": 0.6}}, "ground_state": {"method": "r²SCAN", "program": "our DFT code", "energy_above_hull_meV_per_atom": 7, "magnetic_order": "none"}, "notes_on_the_results": {"notes": ["Aligned by the mean electrostatic potential, HSE06's valence-band top lies 0.76 eV below r²SCAN's, and its conduction-band bottom 0.33 eV above r²SCAN's, whose gap is 4.65 eV with the supercell's settings. These values leave out spin–orbit coupling, which hardly changes the ground state's gap. Unless it is said below, a deep level stays put while those edges move, so its depth changes by that edge's shift.", "The formation energies and levels are from single points in our DFT code with r²SCAN, at the same k-point, on the structures that VASP relaxed: the perfect cell's and the defect's at charges of +2, +1, 0, −1, −2 and −3. The elements' energies are our DFT code's too, as the chemical potentials are. The structures, the spins, the orbitals that decide which states count and the relaxation that follows a capture are VASP's. So are r²SCAN's own gap and band edges above, and the energy by which the perfect crystal traps a carrier, which therefore compares only roughly with the energies here. Any other structure's energy is VASP's, plus the two codes' difference at the nearest of those charges.", "At a charge of −2, with four unpaired electrons and 77% of the atoms' spin on one Co, it has 5 O at 1.71 to 2.21 Å, where Ta had 5 O at 1.81 to 2.15 Å. At a charge of −3, with three unpaired electrons and 88% of the atoms' spin on one Co, it has 5 O at 1.81 to 2.27 Å, where Ta had 5 O at 1.81 to 2.15 Å. At a charge of −1, with five unpaired electrons and 66% of the atoms' spin on one Co, it has 5 O at 1.73 to 2.24 Å, where Ta had 5 O at 1.81 to 2.15 Å. At a charge of 0, with two unpaired electrons and 93% of the atoms' spin on one Co and one O, it has 6 O at 1.69 to 1.99 Å, where Ta had 5 O at 1.81 to 2.15 Å. At a charge of +1, with three unpaired electrons and 75% of the atoms' spin on one Co and one O, it has 6 O at 1.69 to 1.97 Å, where Ta had 5 O at 1.81 to 2.15 Å.", "At a charge of −2 the defect can capture a hole from the valence-band top, which frees 2.99 eV. The atoms then move, by 1.6 amu^½ Å in mass-weighted distance, and give 0.77 eV to phonons, so the emission peaks at 2.22 eV. Of that relaxation, 0.32 eV is the correction for the cell's size, mostly for the ions' polarisation beyond it. The motion and its forces are only those within the cell. By the forces that set off that motion, the phonons' mean energy is 76 meV. That makes the band 0.57 eV wide at half its height in the cold, and 0.60 eV at 300 K. The classical barrier to capture and the Huang–Rhys factor are too sensitive to the small forces that were left on the initial structure to be given. Any error in HSE06's gap passes into these energies. Stiff modes rule the phonons' mean energy, so a Huang–Rhys factor made from it would be a lower bound. This isn't the light of a transition within Co's own d or f shells, which wasn't calculated. The hole is taken from its band's edge, though by this method it first traps itself in this crystal, by 0.71 eV, which would lower the zero-phonon line by as much. In our tests in GaN, this method's emission peaks were 0.15 to 0.9 eV too low.", "O₂ is taken as no richer than at 1000 K and 1 bar, and all else is at 0 K. With the Fermi level less than 1.69 eV below the conduction-band bottom its energy is below zero, so it would form until it had pushed the Fermi level back.", "The level (+2/+1) lies inside r²SCAN's own valence band, and would leave the gap if it moved with that edge to HSE06's. By this method, the last hole at a charge of +2 is bound hardly more deeply, if at all, than one that traps itself in the perfect crystal, which gains 0.71 eV with its self-interaction avoided. So it may belong or pass to the host, and that charge may not be stable. Its structure at a charge of +2 isn't described here, and may differ by bonds that are broken or made. Only the nearest neighbours are listed, so longer bonds may be left out. In such a compound of Ta, HSE06's gap may be too wide as well as too narrow, and the levels' depths err with it. The edges' error also passes into the formation energies of charged states, and of those with a shallow or localised carrier.", "The remaining notes are on the crystal's structure and ground state.", "The crystal lies 7 meV per atom above another structure of this formula, a measured one (COD 9004254) in space group Pbcn."]}, "run_times": {"this_property": ["Our DFT code, r²SCAN single point, 8 runs: from 5 s (12 atoms, 72 k-points) to 6.5 min (96 atoms, 1 k-point, spin-polarised, charged cell) on 4 vCPUs (Intel Xeon), summing to 21 min.", "Our DFT code, HSE06 single point with band energies (12 atoms, 36 k-points, bands at 7 k-points): 35 s on 16 vCPUs (AMD EPYC).", "Our DFT code, r²SCAN single point with band energies (12 atoms, 128 k-points, bands at 4 k-points): 8 s on 4 vCPUs (AMD EPYC).", "Our DFT code, r²SCAN DFPT Γ-point phonons, permittivity and Born charges with their ground state (12 atoms, 72 k-points, further k-points of its own for the field's response): 15 s on 16 vCPUs (AMD EPYC).", "pydefect, finite-size charge corrections, 38 runs: 2 to 4 s each on 4 vCPUs (AMD EPYC), summing to 96 s.", "Its runs, timed or not, include those on the perfect crystal, and any on an element, but not those behind its hull of competing phases."]}}